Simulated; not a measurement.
{"formula": "CaCO3", "space_group": "R-3c", "property": "large polarons", "method": {"name": "r²SCAN, by Fröhlich's model and Feynman's solution of it, from the band masses, the Born charges and the vibrations at Γ", "program": "dft", "known_error": "In our tests on six simple semiconductors and halides, the electrons' coupling lay within 20% of the value that follows from measurements in five (listed by Devreese, arXiv:cond-mat/0004497) and was half of it in CuCl (whose measured phonon we took from memory), and holes, edges of d or f bands and compounds of Pb, Bi or Po weren't tested."}, "notes": ["Masses are in electron masses, at the polar phonons' energy from each band edge, and α is the Fröhlich coupling. The model leaves out short-range forces, which can trap a carrier whatever its α.", "Here k is in the reciprocal vectors of the cell that is given.", "The remaining notes are on the crystal's structure and ground state.", "The gap in r²SCAN is typically 20 to 30% too narrow, by our tests."], "caution": "Some of these results are doubtful; see the notes after them.", "structure": {"cell": {"a": 5.003, "c": 16.97}, "sites": [["Ca", "6b", 0, 0, 0], ["C", "6a", 0, 0, 0.25], ["O", "18e", 0.2571, 0, 0.25]], "relaxed_in": "r²SCAN", "starting_structure": "a measured one from the Crystallography Open Database"}, "values": {"electron_frohlich_coupling": 6.37, "electron_polaron_binding_meV": null, "electron_polaron_mass_m_e": null, "hole_frohlich_coupling": 8.86, "hole_polaron_binding_meV": null, "hole_polaron_mass_m_e": null, "mean_longitudinal_polar_phonon_meV": 50}, "ground_state": {"method": "r²SCAN", "program": "dft", "energy_above_hull_meV_per_atom": 0, "magnetic_order": "none"}, "notes_on_the_results": {"notes": ["ε∞ is 2.63 and ε₀ is 8.45, and 1/ε∞ − 1/ε₀, as a mean over directions, is 0.264. The longitudinal polar modes that screen most lie between 15 and 191 meV. One mean stands for them only roughly.", "Electrons, at a point near k = (0, 0, 1.07): the conductivity mass is 1.8, and α uses ⟨√m⟩² = 1.8. Summed over the polar modes, α is 6.37, and with a mean phonon of 51 meV the length √(ħ/2mω) is 6.4 Å. The polaron is bound by 364 meV, and its mass is 17. The polaron's binding and mass count as no value, since so strongly coupled a carrier may well trap itself and hop, which a large polaron's model doesn't describe.", "Holes, at the zone-boundary point k = (0, 0.5, 1): the conductivity mass is 2.8, and α uses ⟨√m⟩² = 3.5. Summed over the polar modes, α is 8.86, and with a mean phonon of 50 meV the length √(ħ/2mω) is 4.7 Å. The polaron is bound by 559 meV, and its mass is 490. With the band's anisotropy, the coupling is taken to add to the polaron's mass as α = 10.86 would in a round band. By direction and band, the masses run from about 1.3 to 7.3 or more, so one mass stands for them only roughly. The polaron's binding and mass count as no value, since so strongly coupled a carrier may well trap itself and hop, which a large polaron's model doesn't describe."]}, "run_times": {"this_property": ["r²SCAN DFPT Γ-point phonons, permittivity and Born charges with their ground state (10 atoms, 108 k-points): 32 s on 16 vCPUs (AMD EPYC).", "r²SCAN single point with band energies, 6 runs (10 atoms, 108 k-points): from 2 s (bands at 1 k-point) to 5 s (bands at 98 k-points) on 4 vCPUs (AMD EPYC), summing to 18 s.", "Together these used 9.7 vCPU-minutes."]}}